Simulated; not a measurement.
{"formula": "Cs", "space_group": "Im-3m", "property": "the elastic constants, and the bulk, shear and Young's moduli", "method": {"name": "small strains, starting from the crystal as relaxed in BLYP", "program": "our DFT code", "run_in": "BLYP", "as_run": ["Our DFT code strained the relaxed crystal, in BLYP."], "by_quantity": ["elastic constant C₁₁, elastic constant C₁₂, elastic constant C₁₃, elastic constant C₃₃, elastic constant C₄₄, elastic constant C₆₆: BLYP; from a calculation that gave no moduli"], "in_general": "The cell is strained slightly along each independent direction, its atoms are relaxed, and the elastic constants are read from the stresses, in the ground state's own method and magnetic order. The moduli are Hill's means for a dense polycrystal at 0 K. They say how a perfect crystal gives at first, and nothing of when it yields or breaks. Our DFT code, VASP or ABINIT gives the forces and stresses, and our own scripts fit the constants to them. Outside our DFT code they also relax the atoms, and they correct VASP's stress for its cutoff."}, "notes": ["Our DFT code strained the relaxed crystal, in BLYP."], "structure": {"cell": {"a": 6.291}, "sites": [["Cs", "2a", 0, 0, 0]], "relaxed_in": "BLYP", "starting_structure": "a measured one from the Crystallography Open Database"}, "values": {"bulk_modulus_in_GPa": null, "shear_modulus_in_GPa": null, "Young's_modulus_in_GPa": null}, "notes_on_the_results": {"notes": ["Elastic constants in GPa (atoms relaxed under strains of about 2%): C₁₁ = 1.5, C₁₂ = 1.7, C₄₄ = 0.9.", "No moduli are given, since a strain in the proportions ε₁ = ε₂ = −0.5, ε₃ = 1 costs too little to tell whether the crystal is mechanically stable."]}, "run_times": {"this_calculation": ["Our DFT code, BLYP relaxation in a fixed cell for the elastic constants, 2 runs (1 atom, 15×15×15 k-mesh, 1 step): 8 s each on 4 vCPUs (AMD EPYC)."]}}